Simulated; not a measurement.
{"formula": "V4As3", "space_group": "C2/m", "property": "surface energy and work function", "of": {"face": "(0 0 1)", "terminations": ["As, with V at 0.15 Å and As at 0.76 Å beneath it as cut", "V, with As at 1.33 Å beneath it as cut"]}, "method": {"name": "r²SCAN on a slab", "program": "dft", "known_error": "In our r²SCAN tests on four faces of Fe and Ni, work functions were 0.25 to 1.0 eV too low, and Fe's mean surface energy matched measurement; other magnets' are untested."}, "notes": ["The slab was started in the crystal's magnetic order, and no other was tried at the face.", "The surface stress is rough: in our test on one face of a metal, it went from 0.8 to 1.9 N/m with the mesh and the thickness.", "The moments are sizes, for each element's outermost atoms, however deep those lie. Each is within a sphere whose radius is about 0.4 of its atom's shortest bond, so a change in that bond at the face changes the value by that alone.", "The cut breaks 21.4 V–As (2.49 to 2.61 Å) and 4.3 V–V (2.99 Å) bonds per nm², for the two new faces together.", "The slab's two sides differ, so its energy and stress are their means, and any pair of numbers is in the order of the terminations.", "The slab is bare and stoichiometric. A learned potential (PET-OMat) chose its cut and starting positions, from which r²SCAN relaxed it, with its middle held. A reconstruction may have been missed, and no other thickness was tried.", "The remaining notes are on the crystal's structure and ground state.", "r²SCAN can give a metal moments that are too large, or that the real one lacks, and can choose the wrong order.", "r²SCAN's large moments on V made several metals' volumes over 5% too large in our tests."], "values": {"mean_surface_energy_J_per_m2": 1.44, "work_function_eV": [4.43, 3.63], "mean_tensile_surface_stress_averaged_over_directions_N_per_m": 0.5, "outer_atoms_move_out_from_slab_middle_A": [{"As": 0.05}, {"V": -0.27}], "moment_within_spheres_of_topmost_atoms_μB": [{"V": 1.53}, {"V": 2.21}], "their_moment_within_spheres_in_the_crystal_μB": [{"V": 1.37}, {"V": 1.68}]}, "structure": {"cell": {"a": 13.839, "b": 3.375, "c": 9.47, "beta": 100.52}, "sites": [["V", "2a", 0, 0, 0], ["V", "2c", 0, 0, 0.5], ["V", "4i", 0.2217, 0, 0.1614], ["V", "4i", 0.3457, 0, 0.5575], ["V", "4i", 0.4374, 0, 0.2814], ["As", "4i", 0.0686, 0, 0.2652], ["As", "4i", 0.1834, 0, 0.6527], ["As", "4i", 0.3643, 0, 0.0187]], "relaxed_in": "r²SCAN", "starting_structure": "a measured one from the Crystallography Open Database", "slab": {"atoms": 56, "thickness_A": 18.6, "surface_cell": {"a": 3.38, "b": 13.84, "gamma": 90.0}}}, "ground_state": {"method": "r²SCAN", "program": "dft", "energy_above_hull_meV_per_atom": 0, "magnetic_order": "antiferromagnetic"}, "notes_on_the_results": {"notes": ["Another cut of this face gives 1.45 J/m², as the mean of its two sides."]}, "run_times": {"this_property": ["The learned potential PET-OMat, first guess at the structure, which DFT may not use (28 atoms): 9 s on 4 vCPUs (Intel Xeon).", "The learned potential PET-OMat, screening and relaxations of candidate slabs, 3 runs (at most 96 atoms): from 41 s (1 face) to 3.7 min (9 faces) on 16 vCPUs (Intel Xeon), summing to 5.5 min.", "r²SCAN relaxation in a fixed cell, 5 runs (56 atoms, spin-polarised, cell with vacuum): from 4.3 min (33 k-points, 5 steps) to 6.7 min (22 k-points, 6 steps) on 16 vCPUs (AMD EPYC), summing to 27 min.", "r²SCAN single point, 8 runs (spin-polarised): from 87 s (28 atoms, 448 k-points) to 5.3 min (56 atoms, 64 k-points, cell with vacuum) on 16 vCPUs (AMD EPYC), summing to 26 min.", "Together these used 16 vCPU-hours.", "These runs were for 5 cuts of its faces together."]}}